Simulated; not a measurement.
{"formula": "La2AuGe2", "space_group": "C2/m", "property": "relaxed structure and formation energy", "method": {"name": "r²SCAN", "program": "our DFT code", "known_error": "On alloys and other crystals with few anions or none in our tests, it missed measured formation enthalpies by 0.05 eV per atom and volumes by 1.5% on average. Its competing phases and elements may have used any of our builds. Put on one zero, their energies agreed within 0.13 meV per atom in nine of ten, but about one magnetic run in fifty ended in another state."}, "notes": ["The values with spin–orbit coupling rest on a further run, with no atom moved and the spins started along c. All the others leave it out. In our tests on six compounds, our DFT code and VASP differed by 0.01 eV per atom on average in the coupling's effect on the formation energy.", "The hull is built from a list of measured and predicted phases of these elements, in the same method. Most of those were relaxed by a learned potential and then loosely by DFT, which in a few left the potential's cell as it was.", "In our tests the cohesive energies of 22 transition metals missed by 0.4 eV per atom on average, and a compound carries its elements' errors in proportion.", "The states at the Fermi level are averaged over about 0.1 eV.", "A label such as La1 counts that element's sites, in the structure's order.", "The formation energy is relative to double hcp La, fcc Au and diamond Ge.", "Our list of phases has no other structure of this formula, so none was compared.", "r²SCAN can give a metal moments that are too large, or that the real one lacks, and can choose the wrong order."], "caution": "Some of these results are doubtful; see the notes after them.", "structure": {"cell": {"a": 11.37, "b": 4.517, "c": 11.26, "beta": 118.91}, "sites": [["La", "4i", 0.1003, 0, 0.4054], ["La", "4i", 0.289, 0, 0.8467], ["Au", "4i", 0.4402, 0, 0.1845], ["Ge", "4i", 0.0527, 0, 0.9254], ["Ge", "4i", 0.3819, 0, 0.389]], "relaxed_in": "r²SCAN", "before_relaxation": {"source": "a calculated one from the Alexandria database", "space_group": "C2/m", "cell": {"a": 11.328, "b": 4.516, "c": 11.392, "beta": 119.01}, "sites": [["La", "4i", 0.0951, 0, 0.4029], ["La", "4i", 0.2927, 0, 0.8481], ["Au", "4i", 0.4233, 0, 0.1793], ["Ge", "4i", 0.0236, 0, 0.9038], ["Ge", "4i", 0.3738, 0, 0.3911]]}}, "values": {"formation_energy_eV_per_atom": -0.92, "energy_above_hull_meV_per_atom": 43, "cohesive_energy_eV_per_atom": 4.73, "band_gap_eV": 0.0, "states_at_fermi_level_per_eV_per_atom": 0.35, "unenhanced_sommerfeld_coefficient_mJ_per_K2_per_mol_of_atoms": 0.82, "density_g_per_cm3": 8.14, "volume_Å3_per_atom": 25.31, "magnetic_order": "antiferromagnetic", "kind_of_order_is_decided_in_this_method": false, "net_moment_μB_per_formula_unit": 0.0, "formation_energy_with_spin_orbit_eV_per_atom": -0.933, "band_gap_with_spin_orbit_eV": 0.0, "states_at_fermi_level_with_spin_orbit_per_eV_per_atom": 0.37, "dimensions_of_bonding": 3, "is_polar": false, "nearest_neighbours_Å": {"Ge–Ge": 2.49, "Au–Ge": 2.6, "La–Ge": 3.17}, "neighbours": {"La1": "6 Ge at 3.17 to 3.30 Å, 2 Au at 3.20 Å and 4 La (2 at 3.77, 1 at 3.80 and 1 at 3.94 Å)", "La2": "7 Ge at 3.21 to 3.51 Å, 4 Au (1 at 3.26, 1 at 3.33 and 2 at 3.34 Å) and 1 La at 3.94 Å", "Au": "3 Ge (2 at 2.60 and 1 at 2.69 Å) and 6 La at 3.20 to 3.34 Å", "Ge1": "1 Ge at 2.49 Å, 2 Au at 2.60 Å and 6 La at 3.21 to 3.51 Å", "Ge2": "1 Ge at 2.64 Å, 1 Au at 2.69 Å (Ge–Ge–Au 105°) and 7 La at 3.17 to 3.31 Å"}, "lowest_mixture_of_other_formulas": [{"formula": "LaAuGe", "space_group": "P6_3mc", "share_of_atoms": 0.6, "formation_energy_eV_per_atom": -0.977, "structure_is_from": "the Materials Project"}, {"formula": "LaGe", "space_group": "Cmcm", "share_of_atoms": 0.4, "formation_energy_eV_per_atom": -0.942, "structure_is_from": "the Materials Project"}], "energy_above_that_mixture_meV_per_atom": 43}, "notes_on_the_results": {"notes": ["DFT reaches this structure both by itself and after a learned potential has taken the relaxation's first steps. No distortion of lower symmetry was looked for, except any that an order of spins or orbitals brings, so the crystal may be unstable against one.", "The magnetic order is undecided, since the lowest states are too close to rank with confidence."]}, "run_times": {"relaxation_and_ground_state": ["The learned potential PET-MAD, first guess at the structure, which DFT may not use (10 atoms): 11 s on 4 vCPUs (AMD EPYC).", "Our DFT code, r²SCAN single point, 3 runs (10 atoms): from 10 s (128 k-points, light settings) to 27 s (40 k-points, spin-polarised) on 4 vCPUs (AMD EPYC), summing to 64 s.", "Our DFT code, r²SCAN single point, 18 runs (spin-polarised): from 9 s (10 atoms, 128 k-points, light settings) to 80 s (20 atoms, 256 k-points) on 16 vCPUs (AMD EPYC), summing to 9.8 min.", "Our DFT code, r²SCAN relaxation, 3 runs (10 atoms, spin-polarised): from 21 s (64 k-points, 6 steps) to 59 s (196 k-points, 10 steps) on 16 vCPUs (AMD EPYC), summing to 2.0 min.", "Our DFT code, r²SCAN single point with band energies (20 atoms, 256 k-points, bands at 125 k-points, spin-polarised): 2.3 min on 16 vCPUs (AMD EPYC).", "Our DFT code, r²SCAN single point with density of states (20 atoms, 54 k-points, 432-point k-mesh for the density of states, spin-polarised): 59 s on 16 vCPUs (AMD EPYC).", "Our DFT code, r²SCAN+SOC single point with density of states (20 atoms, 54 k-points, 432-point k-mesh for the density of states): 4.6 min on 16 vCPUs (AMD EPYC).", "Together these used 5.3 vCPU-hours."]}}